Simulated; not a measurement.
{"formula": "NaTl2AsO4", "space_group": "P2_1/m", "property": "orbital make-up of the electronic states", "method": {"name": "r²SCAN, with Löwdin's projections of the states", "program": "our DFT code", "known_error": "In our tests on 61 crystals, our DFT code and VASP agreed within 0.05 eV on a centre and 1 point on a share nine times in ten, but another choice of orbitals often changes a share by 10 to 60% of itself, and typically moves a centre by 0.1 eV, or by 0.3 for an early metal's d and 0.7 for a metal's p."}, "notes": ["Our DFT code projects the states on free atoms' orbitals, made orthogonal by Löwdin's method, and our own script averages over energy, so counts and shares are approximate.", "A shell's centre is the mean energy of the middle 80% of its filled states, over all its element's atoms, and its marks are the means around their 10% and 90% points. Its count includes its share of the bonds, so a formally empty shell has one too.", "What a shell has below the lowest energy that is counted, as in the 2s bands of N, O and F, is left out, so its count can be short.", "Energies are from the valence-band top, and states are counted down to −12 eV, or −17 for Tl 6s and As 4s. A shell may have gaps between its marks, so its centre is a mean and needn't be a level. Weight in a distant band can pull a mark far out, and the centre too.", "The shares of the highest filled and the lowest empty state are means over any states that are degenerate with them. Those within 0.3 eV can differ, since a flatter band nearby can outweigh that state.", "The rest of the states lies in shells that aren't named, such as most elements' outer s, or in no orbital, as between the atoms. Most metals' empty p shells aren't projected on, so their neighbours' counts and shares take in part of that weight.", "These states are calculated without spin–orbit coupling, which would split Tl 6p.", "The remaining notes are on the crystal's structure and ground state.", "The gap in r²SCAN is typically 20 to 30% too narrow, by our tests.", "With spin–orbit coupling a gap in r²SCAN is usually too narrow, so it needn't be nearer the real one than the gap without."], "caution": "The crystal's structure or ground state is in some doubt; see the notes after the results.", "structure": {"cell": {"a": 6.201, "b": 5.9, "c": 7.732, "beta": 100.94}, "sites": [["Na", "2e", 0.1101, 0.25, 0.4556], ["Tl", "2e", 0.1713, 0.25, 0.9472], ["Tl", "2e", 0.6257, 0.25, 0.6894], ["As", "2e", 0.6428, 0.25, 0.2428], ["O", "2e", 0.4014, 0.25, 0.3158], ["O", "2e", 0.5913, 0.25, 0.0201], ["O", "4f", 0.2087, 0.5178, 0.677]], "relaxed_in": "r²SCAN", "starting_structure": "a calculated one from the Open Quantum Materials Database"}, "values": {"filled_shells": {"Tl 6s": {"electrons_per_atom": 1.8, "centre_eV": -3.16, "lower_mark_eV": -5.4, "upper_mark_eV": -0.4}, "Tl 6p": {"electrons_per_atom": 0.7, "centre_eV": -2.7, "lower_mark_eV": -5.4, "upper_mark_eV": -0.8}, "As 4s": {"electrons_per_atom": 0.5, "centre_eV": -8.18, "lower_mark_eV": -8.5, "upper_mark_eV": -8.0}, "As 4p": {"electrons_per_atom": 1.2, "centre_eV": -4.75, "lower_mark_eV": -5.4, "upper_mark_eV": -3.6}, "O 2p": {"electrons_per_atom": 5.0, "centre_eV": -2.43, "lower_mark_eV": -5.6, "upper_mark_eV": -0.8}}, "shares_within_0.3_eV_of_the_valence_band_top_percent": {"O 2p": 54, "Tl 6s": 40, "Tl 6p": 4, "the rest": 2}, "shares_within_0.3_eV_of_the_conduction_band_bottom_percent": {"Tl 6p": 69, "O 2p": 9, "Tl 6s": 3, "As 4s": 1, "As 4p": 1, "the rest": 16}, "shares_of_the_highest_filled_state_percent": {"O 2p": 57, "Tl 6s": 38, "Tl 6p": 3, "the rest": 2}, "shares_of_the_lowest_empty_state_percent": {"Tl 6p": 72, "O 2p": 9, "As 4s": 1, "As 4p": 1, "the rest": 17}}, "ground_state": {"method": "r²SCAN", "program": "our DFT code", "energy_above_hull_meV_per_atom": 19, "magnetic_order": "none"}, "notes_on_the_results": {"notes": ["The remaining notes are on the crystal's structure and ground state.", "The crystal's relaxation moved far from the starting structure."]}, "run_times": {"this_property": ["Our DFT code, r²SCAN single point with density of states (16 atoms, 80 k-points, 720-point k-mesh for the density of states): 54 s on 16 vCPUs (Intel Xeon)."]}}